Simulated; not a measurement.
{"formula": "BaPtGe2", "space_group": "Cmcm", "property": "orbital make-up of the electronic states", "method": {"name": "r²SCAN, with Löwdin's projections of the states", "program": "our DFT code", "known_error": "In our tests on 61 crystals, our DFT code and VASP agreed within 0.05 eV on a centre and 1 point on a share nine times in ten, but another choice of orbitals often changes a share by 10 to 60% of itself, and typically moves a centre by 0.1 eV, or by 0.3 for an early metal's d and 0.7 for a metal's p."}, "notes": ["Our DFT code projects the states on free atoms' orbitals, made orthogonal by Löwdin's method, and our own script averages over energy, so counts and shares are approximate.", "A shell's centre is the mean energy of the middle 80% of its filled states, over all its element's atoms, and its marks are the means around their 10% and 90% points. Its count includes its share of the bonds, so a formally empty shell has one too.", "Energies are from the Fermi level, and states are counted down to −12 eV, or −17 for Ba 5p, Ge 4s and Ge 4p. A shell may have gaps between its marks, so its centre is a mean and needn't be a level. Weight in a distant band can pull a mark far out, and the centre too.", "Densities of states are of both spins, and are converged to about 5%, except beside narrow peaks and in dips. Those at the Fermi level are averaged over about 0.1 eV, so beside a steep edge they take in its tail.", "The rest of the states lies in shells that aren't named, such as most elements' outer s, or in no orbital, as between the atoms. Most metals' empty p shells aren't projected on, so their neighbours' counts and shares take in part of that weight.", "The empty d shell of Ba is projected on for the shares, and not for the counts.", "The d shell of Ba is wide enough to take in part of the neighbours' states, so its weight at the Fermi level can be too high.", "These states are calculated without spin–orbit coupling, which would split Ba 5p and Pt 5d."], "values": {"filled_shells": {"Ba 5p": {"electrons_per_atom": 6.0, "centre_eV": -13.21, "lower_mark_eV": -13.5, "upper_mark_eV": -11.8}, "Pt 5d": {"electrons_per_atom": 9.0, "centre_eV": -3.57, "lower_mark_eV": -5.2, "upper_mark_eV": -1.9}, "Ge 4s": {"electrons_per_atom": 1.6, "centre_eV": -8.37, "lower_mark_eV": -10.5, "upper_mark_eV": -2.9}, "Ge 4p": {"electrons_per_atom": 3.0, "centre_eV": -2.81, "lower_mark_eV": -7.4, "upper_mark_eV": -0.5}}, "states_at_the_fermi_level_per_eV_per_atom": 0.52, "mean_states_per_eV_per_atom_in_ranges_from_the_fermi_level": {"−1.5 to 0 eV": 0.56, "−0.3 to 0 eV": 0.54, "0 to 0.3 eV": 0.44, "0 to 1.5 eV": 0.35}, "shares_at_the_fermi_level_percent": {"Ge 4p": 47, "Ba 5d": 24, "Pt 5d": 17, "Ge 4s": 6, "the rest": 6}, "states_at_the_fermi_level_per_eV_per_atom_of_its_element": {"Ba 5d": 0.49, "Pt 5d": 0.36, "Ge 4s": 0.063, "Ge 4p": 0.49}}, "structure": {"cell": {"a": 4.724, "b": 17.893, "c": 4.426}, "sites": [["Ba", "4c", 0, 0.1073, 0.25], ["Pt", "4c", 0, 0.3171, 0.25], ["Ge", "4c", 0, 0.4594, 0.25], ["Ge", "4c", 0, 0.7505, 0.25]], "relaxed_in": "r²SCAN", "starting_structure": "a calculated one from the Alexandria database"}, "ground_state": {"method": "r²SCAN", "program": "our DFT code", "energy_above_hull_meV_per_atom": 39, "magnetic_order": "none"}, "notes_on_the_results": {"notes": ["Within 1.5 eV of the Fermi level the density of states, per eV and atom and averaged over about 0.1 eV, is highest (0.77) at −1.45 eV. It stays above half of that from −2.03 to +0.33 eV, which reaches beyond those 1.5 eV. Within 1.5 eV of the Fermi level it is lowest (0.25) at +1.40 eV."]}, "run_times": {"this_property": ["Our DFT code, r²SCAN single point with density of states, 2 runs (8 atoms, 8×8×8 k-mesh, 15×15×15 k-mesh for the density of states): 39 to 40 s each on 16 vCPUs (AMD EPYC).", "Of these, the runs added for the analysis of the shells (methods run: r²SCAN) used 11 vCPU-minutes.", "Of these, the runs added for the analysis of the Fermi level (methods run: r²SCAN) used 10 vCPU-minutes.", "A calculation may also rest on runs that weren't added for it."]}}